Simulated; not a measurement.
{"formula": "Sr2Sn", "space_group": "Fm-3m", "property": "refractive index and optical absorption", "method": {"name": "r²SCAN by independent particles, moved to HSE06's gap, without excitons, local fields, phonons or spin–orbit coupling", "program": "dft", "known_error": "In our tests on 54 crystals with direct gaps over 1.2 eV, it missed the refractive index measured below the gap by 3% on average, while Abbe numbers were about a quarter too high, and absorption near the edge was often only half the measured."}, "caution": "Some of these results are doubtful; see the notes after them.", "values": {"refractive_index_at_long_wavelengths": 3.15, "electronic_permittivity": 9.94, "refractive_index_at_589_nm": 3.74, "abbe_number": null, "onset_of_direct_absorption_at_1_per_μm_eV": 0.92, "onset_above_band_gap_eV": 0.01, "onset_of_direct_absorption_at_10_per_μm_eV": 1.4, "direct_absorption_at_589_nm_per_μm": 15, "efficiency_of_an_ideal_solar_cell_0.5_μm_thick_by_direct_absorption_percent": 29.6}, "structure": {"cell": {"a": 8.009}, "sites": [["Sr", "8c", 0.25, 0.25, 0.25], ["Sn", "4a", 0, 0, 0]], "relaxed_in": "r²SCAN", "starting_structure": "a calculated one from the Alexandria database"}, "ground_state": {"method": "r²SCAN", "program": "dft", "energy_above_hull_meV_per_atom": 16, "magnetic_order": "none"}, "notes_on_the_results": {"notes": ["Every transition is moved up by 0.19 eV, which makes the least direct gap 0.91 eV, as in HSE06. That is also its band gap.", "The transition across r²SCAN's least direct gap, at X, is weak: its Kane energy 2|p|²/m is 0.62 eV, as a mean over polarisations. That is summed over the 2 transitions within about 0.03 eV of the lowest. The first transition at that point whose mean Kane energy is 1 eV or more lies 1.04 eV higher.", "Up to 8 eV, the mean ε₂, smoothed by 0.1 eV, has peaks of 5.0 at 1.5 eV, 16 at 2.8 eV and 7.8 at 4.5 eV.", "Light of 589 nm lies above the direct gap, so the index there is the real part of a complex one, which we haven't tested and which can change fast with the wavelength. The index rises by 0.5007 from 656 to 486 nm, for an Abbe number of 5.5, which doesn't count, since the crystal absorbs at or near those wavelengths.", "Sunlight (AM1.5G) offers 52.1 mA/cm² above the band gap of 0.91 eV, of which a film 500 nm thick on a mirror, with no reflection at its front, absorbs 51.7. With only the radiative loss of a perfect absorber with that gap, a film's efficiency would be 29.6%.", "Spin–orbit coupling, which is left out, narrows the least direct gap by 0.08 eV, and may move the onsets by as much.", "The onsets share the error of HSE06's gap. In our tests on 27 semiconductors to which it gave under 1 eV, HSE06 missed the measured gap by 0.2 eV on average.", "The remaining notes are on the crystal's structure and ground state.", "The crystal lies 16 meV per atom above another structure of this formula, a measured one (COD 1528200) in space group Pnma.", "At its size, the gap in r²SCAN is typically 20 to 40% too narrow, by our tests, and can be under half the real one."]}, "run_times": {"this_property": ["HSE06 single point with band energies, 2 runs (3 atoms, 5×5×5 k-mesh): 7 s (bands at 1 k-point) and 8 s (bands at 3 k-points) on 16 vCPUs (AMD EPYC).", "r²SCAN single point with independent-particle optics (3 atoms, 7×7×7 k-mesh, 49 bands, k·p interpolation between the k-points): 11 s on 4 vCPUs (AMD EPYC).", "r²SCAN single point with independent-particle optics (3 atoms, 7×7×7 k-mesh, 1 k-point for the optics, 17 empty bands): 5 s on 4 vCPUs (AMD EPYC).", "Together these used 5.1 vCPU-minutes."]}}